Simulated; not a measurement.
{"formula": "MgNi3Ga2", "space_group": "P6/mmm", "property": "Bader charges", "method": {"name": "r²SCAN, with Bader's analysis of the density", "program": "our DFT code", "known_error": "In our tests on over 100 crystals, our DFT code's and VASP's mean charges of an element differed by 0.01 e in the median, and by about 0.3 e at most, in perchlorates, where our DFT code's match a calculation with all the electrons."}, "notes": ["A Bader charge is not an oxidation state: in a salt it's usually smaller, and in an alloy it also counts how the atoms share the space.", "Our own script averages the atoms' charges, and gives any maximum of the density on a bond between two like atoms of a non-metal or metalloid to those atoms.", "Electrons between the atoms, as in an electride, count as an atom's unless the density has a maximum there."], "structure": {"cell": {"a": 5.07, "c": 3.858}, "sites": [["Mg", "1a", 0, 0, 0], ["Ni", "3f", 0.5, 0, 0], ["Ga", "2d", "1/3", "2/3", 0.5]], "relaxed_in": "r²SCAN", "starting_structure": "a calculated one from the Alexandria database"}, "values": {"mean_charges_e": {"Mg": 1.54, "Ni": -0.68, "Ga": 0.25}, "mean_basin_volumes_Å3": {"Mg": 7.0, "Ni": 16.0, "Ga": 15.3}}, "ground_state": {"method": "r²SCAN", "program": "our DFT code", "energy_above_hull_meV_per_atom": 47, "magnetic_order": "none"}, "notes_on_the_results": {"notes": ["The remaining notes are on the crystal's structure and ground state.", "Another structure of this formula, one from Alexandria in space group P6_3/mmc, lies 40 meV per atom below the crystal."]}, "run_times": {"this_property": ["Our DFT code, r²SCAN single point with Bader charges (6 atoms, 1,300 k-points): 29 s on 4 vCPUs (Intel Xeon)."]}}